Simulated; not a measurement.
{"formula": "FeZr6Cl15", "space_group": "Im-3m", "property": "relaxed structure and formation energy", "method": {"name": "r²SCAN+rVV10", "program": "dft", "known_error": "On compounds with a large volume per atom in our tests, it missed measured formation enthalpies by 0.06 eV per atom and volumes by 1.7% on average. Its competing phases and elements may have used any of our builds. Put on one zero, their energies agreed within 0.13 meV per atom in nine of ten, but about one magnetic run in fifty ended in another state."}, "notes": ["A learned potential took the relaxation's first steps, and DFT finished it. No distortion of lower symmetry was looked for, except any that an order of spins or orbitals brings, so the crystal may be unstable against one.", "The hull is built from a list of measured and predicted phases of these elements, in the same method. Most of those were relaxed by a learned potential and then loosely by DFT, which in a few left the potential's cell as it was.", "In our tests the cohesive energies of 22 transition metals missed by 0.4 eV per atom on average, and a compound carries its elements' errors in proportion.", "A label such as Cl1 counts that element's sites, in the structure's order.", "Our list of phases has no other structure of this formula, so none was compared.", "r²SCAN+rVV10 can choose the wrong magnetic order, or give one to a crystal that really has none.", "r²SCAN puts the magnetic metals Cr, Fe and Co too low in energy beside many of their compounds, so this crystal's energy above the hull may be too high."], "caution": "Some of these results are doubtful; see the notes after them.", "values": {"formation_energy_eV_per_atom": -2.008, "energy_above_hull_meV_per_atom": 16, "cohesive_energy_eV_per_atom": 4.76, "band_gap_eV": 0.05, "gap_is_direct": false, "least_direct_gap_eV": 0.35, "density_g_per_cm3": 3.58, "volume_Å3_per_atom": 23.96, "magnetic_order": "ferromagnetic", "kind_of_order_is_decided_in_this_method": false, "net_moment_μB_per_formula_unit": 1.0, "dimensions_of_bonding": 3, "is_polar": false, "nearest_neighbours_Å": {"Fe–Zr": 2.44, "Zr–Cl": 2.54}, "neighbours": {"Fe": "6 Zr at 2.44 Å [octahedron]", "Zr": "1 Fe at 2.44 Å and 5 Cl (4 at 2.54 and 1 at 2.65 Å)", "Cl1": "2 Zr at 2.65 Å (180° apart)", "Cl2": "2 Zr at 2.54 Å (86° apart)"}, "shortest_distances_of_other_pairs_Å": {"Zr–Zr": 3.45}, "lowest_mixture_of_other_formulas": [{"formula": "FeZr6Cl14", "space_group": "Cmce", "share_of_atoms": 0.859, "formation_energy_eV_per_atom": -2.013, "structure_is_from": "the Materials Project"}, {"formula": "ZrCl4", "space_group": "P2/c", "share_of_atoms": 0.136, "formation_energy_eV_per_atom": -2.161, "structure_is_from": "the Materials Project"}, {"formula": "Fe", "share_of_atoms": 0.004}], "energy_above_that_mixture_meV_per_atom": 16}, "structure": {"cell": {"a": 10.178}, "sites": [["Fe", "2a", 0, 0, 0], ["Zr", "12e", 0.24, 0, 0], ["Cl", "6b", 0, 0.5, 0.5], ["Cl", "24h", 0, 0.2497, 0.2497]], "relaxed_in": "r²SCAN+rVV10", "before_relaxation": {"source": "a calculated one from the Materials Project", "space_group": "Im-3m", "cell": {"a": 10.372}, "sites": [["Fe", "2a", 0, 0, 0], ["Zr", "12e", 0.2392, 0, 0], ["Cl", "6b", 0, 0.5, 0.5], ["Cl", "24h", 0, 0.2472, 0.2472]]}}, "notes_on_the_results": {"notes": ["Another state ties with parallel spins, which are shown by convention.", "Through its 5 Cl, Zr shares corners with 5 Zr (Zr–Cl–Zr 86 to 180°). That count leaves out Fe.", "The formation energy is relative to ferromagnetic bcc Fe, ω-Zr (lower in r²SCAN+rVV10 than its usual form) and Cl₂ molecules.", "The relaxed crystal is itself among the listed phases, one from the Materials Project, and the Materials Project or the COD lists a sample in its space group.", "The magnetic order is undecided, since the lowest states are too close to rank with confidence.", "A distortion to a lower symmetry strains the crystal by up to 1.5% and shifts atoms by up to 0.04 Å, which is averaged out in the structure that is given.", "The band gap is indirect, from Γ to P. Both edges of the gap belong to the minority spin. The least direct gap within one spin lies at a point near k = (0.49, 0, 0). Here k is in the reciprocal axes of the conventional cell.", "In r²SCAN+rVV10, a gap as narrow as this crystal's is often half the real one, or less."]}, "run_times": {"relaxation_and_ground_state": ["r²SCAN+rVV10 single point, 5 runs (22 atoms): from 15 s (4×4×4 k-mesh, light settings) to 35 s (32 k-points, spin-polarised, light settings) on 4 vCPUs (AMD EPYC), summing to 2.1 min.", "r²SCAN+rVV10 single point, 32 runs (spin-polarised): from 9 s (22 atoms, 4×4×4 k-mesh, light settings) to 66 s (44 atoms, 32 k-points, light settings) on 16 vCPUs (AMD EPYC), summing to 12 min.", "r²SCAN+rVV10 relaxation, 4 runs (spin-polarised): from 18 s (22 atoms, 5×5×5 k-mesh, 6 steps) to 2.4 min (44 atoms, 48 k-points, 12 steps) on 16 vCPUs (AMD EPYC), summing to 3.7 min.", "r²SCAN+rVV10 single point with band energies, 2 runs (22 atoms, 192 k-points, spin-polarised): 43 s (bands at 59 k-points) and 47 s (bands at 11 k-points) on 16 vCPUs.", "Together these used 4.7 vCPU-hours."]}}